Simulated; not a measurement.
{"formula": "YSn", "space_group": "Cmcm", "property": "Bader charges", "method": {"name": "r²SCAN, with Bader's analysis of the density", "program": "our DFT code", "known_error": "In our tests on over 100 crystals, our DFT code's and VASP's mean charges of an element differed by 0.01 e in the median, and by about 0.3 e at most, in perchlorates, where our DFT code's match a calculation with all the electrons."}, "notes": ["A Bader charge is not an oxidation state: in a salt it's usually smaller, and in an alloy it also counts how the atoms share the space.", "Our own script averages the atoms' charges, and gives any maximum of the density on a bond between two like atoms of a non-metal or metalloid to those atoms.", "Electrons between the atoms, as in an electride, count as an atom's unless the density has a maximum there.", "The values leave out spin–orbit coupling."], "structure": {"cell": {"a": 4.501, "b": 11.419, "c": 4.287}, "sites": [["Y", "4c", 0, 0.1347, 0.25], ["Sn", "4c", 0, 0.4069, 0.25]], "relaxed_in": "r²SCAN", "starting_structure": "a calculated one from the Open Quantum Materials Database"}, "values": {"mean_charges_e": {"Y": 1.53, "Sn": -1.53}, "mean_basin_volumes_Å3": {"Y": 18.2, "Sn": 36.9}}, "ground_state": {"method": "r²SCAN", "program": "our DFT code", "energy_above_hull_meV_per_atom": 0, "magnetic_order": "none"}, "run_times": {"this_property": ["Our DFT code, r²SCAN single point with Bader charges (4 atoms, 1,944 k-points): 25 s on 4 vCPUs (AMD EPYC)."]}}